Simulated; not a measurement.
{"formula": "Fr5Ce2F12", "space_group": "C2/m", "property": "band gap", "method": {"name": "HSE06, without phonons or spin–orbit coupling", "program": "dft", "known_error": "We have no test on such magnets, and in our tests on 44 magnetic insulators of 3d metals HSE06 missed the measured gap by 0.7 eV on average."}, "notes": ["HSE06 with spin–orbit coupling isn't set up here for magnets.", "Spin–orbit coupling, which is left out, splits a partly filled f shell, and may change this gap markedly.", "Coordinates of k are in the reciprocal axes of the conventional cell.", "The remaining notes are on the crystal's structure and ground state.", "Nearly all the compounds of Fr from which the hull is built are copies of like elements' compounds, so a missing competing phase is likelier than usual.", "r²SCAN+U can choose the wrong magnetic order, or give one to a crystal that really has none."], "caution": "The crystal's structure or ground state is in some doubt; see the notes after the results.", "structure": {"cell": {"a": 14.48, "b": 8.242, "c": 7.651, "beta": 107.27}, "sites": [["Fr", "2a", 0, 0, 0], ["Fr", "4i", 0.2446, 0, 0.4409], ["Fr", "4i", 0.3339, 0, 0.9655], ["Ce", "4h", 0, 0.2503, 0.5], ["F", "4i", 0.0394, 0, 0.3816], ["F", "4i", 0.4309, 0, 0.3584], ["F", "8j", 0.0874, 0.2974, 0.2991], ["F", "8j", 0.1436, 0.1995, 0.7178]], "relaxed_in": "r²SCAN+U (U = 1 eV on Ce)", "starting_structure": "a guess, made by putting other elements into another crystal's structure, with its cell estimated from like compounds, by learned potentials and a fit to DFT's volumes"}, "values": {"band_gap_eV": 0.16, "gap_type": "direct", "valence_top_at": "zone-boundary point k = (0.5, 0.5, 0)", "conduction_bottom_at": "zone-boundary point k = (0.5, 0.5, 0)", "least_direct_gap_eV": 0.16, "band_gap_with_spin_orbit_eV": null, "sizes_of_the_largest_moments_within_atomic_spheres_μB": {"Ce": 0.48}}, "ground_state": {"method": "r²SCAN+U", "program": "dft", "energy_above_hull_meV_per_atom": 5, "band_gap_eV": 0.0, "band_gap_with_spin_orbit_eV": 0.0, "magnetic_order": "ferromagnetic", "kind_of_order_is_decided_in_this_method": false}, "notes_on_the_results": {"notes": ["Both edges belong to the majority spin.", "The remaining notes are on the crystal's structure and ground state.", "The crystal's relaxation moved far from the starting structure.", "The magnetic order is undecided, since the lowest states are too close to rank with confidence.", "The crystal comes out as a metal with its U, which suits insulators: a U favours moments, and an order of charges or orbitals that would open a gap can be missed."]}, "run_times": {"this_property": ["HSE06 single point with band energies, 3 runs (19 atoms, 12 k-points, spin-polarised): from 15 min (bands at 4 k-points) to 19 min (bands at 7 k-points) on 32 vCPUs (Intel Xeon), summing to 49 min.", "PBEsol+U single point, 2 runs (19 atoms, 6 k-points, spin-polarised): 48 to 49 s each on 4 vCPUs (Intel Xeon).", "PBEsol+U search for the lowest filling of the orbitals (19 atoms, 6 k-points, spin-polarised, light settings): 5.4 min on 4 vCPUs (Intel Xeon).", "Together these used 26 vCPU-hours."]}}